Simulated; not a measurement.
{"formula": "K2CaCu6O2(AsO4)4", "space_group": "C2", "property": "band gap", "method": {"name": "HSE06, without phonons or spin–orbit coupling", "program": "dft", "known_error": "In our tests on nine magnetic oxides of copper, HSE06's gap was always wider than the measured one, by 1.4 eV on average."}, "notes": ["Whether the gap is direct is judged in the zone of the magnetic cell, which is twice as large as the crystal's primitive cell and folds its bands.", "Excitations within a partly filled d shell can absorb light far below this gap.", "The remaining notes are on the crystal's structure and ground state.", "r²SCAN can choose the wrong magnetic order, or give one to a crystal that really has none."], "structure": {"cell": {"a": 17.356, "b": 5.657, "c": 8.571, "beta": 92.89}, "sites": [["K", "4c", 0.2042, 0, 0.7926], ["Ca", "2a", 0, 0.0576, 0], ["Cu", "2b", 0, 0.3, 0.5], ["Cu", "2b", 0, 0.7861, 0.5], ["Cu", "4c", 0.0831, 0.5218, 0.23], ["Cu", "4c", 0.1771, 0.4604, 0.5253], ["As", "4c", 0.0898, 0.5161, 0.8501], ["As", "4c", 0.1461, 0.004, 0.3514], ["O", "4c", 0.0169, 0.3345, 0.7799], ["O", "4c", 0.0634, 0.7992, 0.8467], ["O", "4c", 0.0743, 0.0372, 0.4821], ["O", "4c", 0.0735, 0.5494, 0.4557], ["O", "4c", 0.11, 0.3987, 0.0301], ["O", "4c", 0.1123, 0.8666, 0.1882], ["O", "4c", 0.1707, 0.4806, 0.75], ["O", "4c", 0.1759, 0.2849, 0.3204], ["O", "4c", 0.2166, 0.8421, 0.4451]], "relaxed_in": "r²SCAN", "starting_structure": "a calculated one from the Materials Cloud three-dimensional crystals database, as copied in the data set Massive Atomic Diversity"}, "values": {"band_gap_eV": 3.51, "gap_type": "indirect, but nearly direct", "least_direct_gap_eV": 3.54, "sizes_of_the_largest_moments_within_atomic_spheres_μB": {"Cu": 0.76, "O": 0.15}}, "ground_state": {"method": "r²SCAN", "program": "dft", "energy_above_hull_meV_per_atom": 6, "band_gap_eV": 1.08, "magnetic_order": "antiferromagnetic"}, "run_times": {"this_property": ["HSE06 single point (62 atoms, 8 k-points, spin-polarised): 2.0 min on 32 vCPUs (AMD EPYC)."]}}